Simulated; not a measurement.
{"formula": "Cr2HfS4", "space_group": "C2/m", "property": "relaxed structure and formation energy", "method": {"name": "r²SCAN", "program": "dft", "known_error": "On magnetic metals in our tests, it missed measured formation enthalpies by 0.08 eV per atom and volumes by 2% on average. Its competing phases and elements may have used any of our builds. Put on one zero, their energies agreed within 0.13 meV per atom in nine of ten, but about one magnetic run in fifty ended in another state."}, "notes": ["A learned potential took the relaxation's first steps, and DFT finished it. No distortion of lower symmetry was looked for, except any that an order of spins or orbitals brings, so the crystal may be unstable against one.", "The values with spin–orbit coupling rest on a further run, with no atom moved and the spins started along c. All the others leave it out.", "The hull is built from a list of measured and predicted phases of these elements, in the same method. Most of those were relaxed by a learned potential and then loosely by DFT, which in a few left the potential's cell as it was.", "In our tests the cohesive energies of 22 transition metals missed by 0.4 eV per atom on average, and a compound carries its elements' errors in proportion.", "The states at the Fermi level are averaged over about 0.1 eV.", "A label such as S1 counts that element's sites, in the structure's order.", "Our list of phases has no other structure of this formula, so none was compared.", "Without a U, r²SCAN can turn an insulating sulfide or selenide with moments into a metal, as r²SCAN did GaV₄S₈ in our tests, though most such metals had no gap in HSE06 either.", "r²SCAN can give a metal moments that are too large, or that the real one lacks, and can choose the wrong order.", "r²SCAN puts the magnetic metals Cr, Fe and Co too low in energy beside many of their compounds, so this crystal's energy above the hull may be too high."], "values": {"formation_energy_eV_per_atom": -1.221, "energy_above_hull_meV_per_atom": 63, "cohesive_energy_eV_per_atom": 4.81, "band_gap_eV": 0.0, "states_at_fermi_level_per_eV_per_atom": 0.4, "unenhanced_sommerfeld_coefficient_mJ_per_K2_per_mol_of_atoms": 0.95, "density_g_per_cm3": 5.29, "volume_Å3_per_atom": 18.42, "magnetic_order": "ferromagnetic", "kind_of_order_is_decided_in_this_method": true, "net_moment_μB_per_formula_unit": 7.34, "formation_energy_with_spin_orbit_eV_per_atom": -1.219, "band_gap_with_spin_orbit_eV": 0.0, "states_at_fermi_level_with_spin_orbit_per_eV_per_atom": 0.41, "dimensions_of_bonding": 3, "is_polar": false, "nearest_neighbours_Å": {"Cr–S": 2.4, "Hf–S": 2.53}, "neighbours": {"Cr": "6 S at 2.40 to 2.57 Å and 1 Hf at 3.09 Å [CrS₆ octahedron, angles 84 to 97°]", "Hf": "6 S (2 at 2.53 and 4 at 2.57 Å) and 2 Cr at 3.09 Å [HfS₆ octahedron, angles 86 to 94°]", "S1": "3 Cr (2 at 2.40 and 1 at 2.46 Å) and 1 Hf at 2.53 Å", "S2": "3 Cr (1 at 2.50 and 2 at 2.57 Å) and 2 Hf at 2.57 Å"}, "shortest_distances_of_other_pairs_Å": {"Cr–Cr": 3.41, "Hf–Hf": 3.53}, "lowest_mixture_of_other_formulas": [{"formula": "Cr5S6", "space_group": "P-31c", "share_of_atoms": 0.524, "formation_energy_eV_per_atom": -0.976, "structure_is_from": "the Materials Project"}, {"formula": "HfS2", "space_group": "P-3m1", "share_of_atoms": 0.429, "formation_energy_eV_per_atom": -1.804, "structure_is_from": "the Materials Project"}, {"formula": "Cr", "share_of_atoms": 0.048}], "energy_above_that_mixture_meV_per_atom": 63}, "structure": {"cell": {"a": 13.246, "b": 3.529, "c": 6.223, "beta": 117.54}, "sites": [["Cr", "4i", 0.2631, 0, 0.2794], ["Hf", "2a", 0, 0, 0], ["S", "4i", 0.1292, 0, 0.4519], ["S", "4i", 0.3645, 0, 0.0255]], "relaxed_in": "r²SCAN", "before_relaxation": {"source": "a guess, made by putting other elements into another crystal's structure, and relaxing or resizing it with learned potentials", "space_group": "C2/m", "cell": {"a": 13.265, "b": 3.525, "c": 6.226, "beta": 117.45}, "sites": [["Cr", "4i", 0.2626, 0, 0.2812], ["Hf", "2a", 0, 0, 0], ["S", "4i", 0.1274, 0, 0.4492], ["S", "4i", 0.3669, 0, 0.0317]]}}, "notes_on_the_results": {"notes": ["Through its 6 S, Cr shares a face with 1 Hf, edges with 6 Cr, and corners with 6 Hf. Through its 6 S, Hf shares faces with 2 Cr, edges with 2 Hf, and corners with 12 Cr.", "The formation energy is relative to antiferromagnetic bcc Cr, hcp Hf and orthorhombic S₈.", "The relaxed crystal is itself among the listed phases, one built by analogy with a form of Cr₂TiS₄."]}, "run_times": {"relaxation_and_ground_state": ["The learned potential PET-OMat, first guess at the structure, which DFT may not use (7 atoms): 7 s on 4 vCPUs (AMD EPYC).", "r²SCAN single point, 2 runs (spin-polarised): 9 s (7 atoms, 80 k-points) and 14 s (14 atoms, 40 k-points) on 4 vCPUs (AMD EPYC).", "r²SCAN single point, 18 runs (spin-polarised): from 7 s (7 atoms, 432 k-points, light settings) to 30 s (14 atoms, 192 k-points, light settings) on 16 vCPUs (AMD EPYC), summing to 4.2 min.", "r²SCAN relaxation, 4 runs (spin-polarised): from 23 s (7 atoms, 384 k-points, 6 steps) to 36 s (14 atoms, 225 k-points, 6 steps) on 16 vCPUs (AMD EPYC), summing to 2.0 min.", "r²SCAN single point with band energies (7 atoms, 768 k-points, bands at 483 k-points, spin-polarised): 36 s on 16 vCPUs (AMD EPYC).", "r²SCAN single point with density of states (7 atoms, 135 k-points, 1,080-point k-mesh for the density of states, spin-polarised): 10 s on 16 vCPUs (AMD EPYC).", "r²SCAN+SOC single point with density of states (7 atoms, 135 k-points, 1,080-point k-mesh for the density of states): 35 s on 16 vCPUs (AMD EPYC).", "Together these used 2.0 vCPU-hours."]}}